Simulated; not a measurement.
{"formula": "Y2AuGa", "space_group": "Amm2", "property": "relaxed structure and formation energy", "method": {"name": "r²SCAN", "program": "our DFT code", "known_error": "On alloys and other crystals with few anions or none in our tests, it missed measured formation enthalpies by 0.05 eV per atom and volumes by 1.5% on average. Its competing phases and elements may have used any of our builds. Put on one zero, their energies agreed within 0.13 meV per atom in nine of ten, but about one magnetic run in fifty ended in another state."}, "notes": ["A learned potential took the relaxation's first steps, and DFT finished it. No distortion of lower symmetry was looked for, except any that an order of spins or orbitals brings, so the crystal may be unstable against one.", "The values with spin–orbit coupling rest on a further run, with no atom moved. All the others leave it out. In our tests on six compounds, our DFT code and VASP differed by 0.01 eV per atom on average in the coupling's effect on the formation energy.", "The hull is built from a list of measured and predicted phases of these elements, in the same method. Most of those were relaxed by a learned potential and then loosely by DFT, which in a few left the potential's cell as it was.", "In our tests the cohesive energies of 22 transition metals missed by 0.4 eV per atom on average, and a compound carries its elements' errors in proportion.", "The states at the Fermi level are averaged over about 0.1 eV.", "A label such as Y1 counts that element's sites, in the structure's order.", "The formation energy is relative to hcp Y (ferromagnetic in r²SCAN, unlike the real metal; the moments lower that metal by about 40 meV per Y atom), fcc Au and α-Ga."], "structure": {"cell": {"a": 4.461, "b": 3.853, "c": 11.091}, "sites": [["Y", "2a", 0, 0, 0], ["Y", "2b", 0.5, 0, 0.2826], ["Au", "2a", 0, 0, 0.7208], ["Ga", "2b", 0.5, 0, 0.5599]], "relaxed_in": "r²SCAN", "before_relaxation": {"source": "a calculated one from the Open Quantum Materials Database", "space_group": "Amm2", "cell": {"a": 4.414, "b": 3.892, "c": 11.151}, "sites": [["Y", "2a", 0, 0, 0], ["Y", "2b", 0.5, 0, 0.2868], ["Au", "2a", 0, 0, 0.724], ["Ga", "2b", 0.5, 0, 0.5624]]}}, "values": {"formation_energy_eV_per_atom": -0.829, "energy_above_hull_meV_per_atom": 32, "cohesive_energy_eV_per_atom": 4.45, "band_gap_eV": 0.0, "states_at_fermi_level_per_eV_per_atom": 0.58, "unenhanced_sommerfeld_coefficient_mJ_per_K2_per_mol_of_atoms": 1.36, "density_g_per_cm3": 7.74, "volume_Å3_per_atom": 23.83, "magnetic_order": "none", "formation_energy_with_spin_orbit_eV_per_atom": -0.85, "band_gap_with_spin_orbit_eV": 0.0, "states_at_fermi_level_with_spin_orbit_per_eV_per_atom": 0.59, "dimensions_of_bonding": 3, "is_polar": true, "nearest_neighbours_Å": {"Au–Ga": 2.86, "Y–Ga": 3.02, "Y–Au": 3.03}, "neighbours": {"Y1": "4 Ga at 3.02 Å, 3 Au (1 at 3.10 and 2 at 3.12 Å) and 8 Y (4 at 3.81 and 4 at 3.85 Å)", "Y2": "4 Au at 3.03 Å, 3 Ga (1 at 3.08 and 2 at 3.13 Å) and 8 Y (4 at 3.81 and 4 at 3.85 Å)", "Au": "2 Ga at 2.86 Å and 7 Y (4 at 3.03, 1 at 3.10 and 2 at 3.12 Å)", "Ga": "2 Au at 2.86 Å and 7 Y (4 at 3.02, 1 at 3.08 and 2 at 3.13 Å)"}, "shortest_distances_of_other_pairs_Å": {"Au–Au": 3.85, "Ga–Ga": 3.85}, "lowest_mixture_of_other_formulas": [{"formula": "YAu", "space_group": "Cmcm", "share_of_atoms": 0.5, "formation_energy_eV_per_atom": -0.957, "structure_is_from": "the Materials Project"}, {"formula": "YGa", "space_group": "Cmcm", "share_of_atoms": 0.5, "formation_energy_eV_per_atom": -0.764, "structure_is_from": "the Materials Project"}], "energy_above_that_mixture_meV_per_atom": 32}, "notes_on_the_results": {"notes": ["Another structure of this formula, one built by analogy in space group Fm-3m, lies 52 meV per atom above the crystal.", "No lower state came from starting with parallel or opposed spins."]}, "run_times": {"relaxation_and_ground_state": ["The learned potential PET-MAD, first guess at the structure, which DFT may not use (4 atoms): 15 s on 4 vCPUs (AMD EPYC).", "Our DFT code, r²SCAN single point, 9 runs: from 8 s (4 atoms, 320 k-points, light settings) to 31 s (8 atoms, 160 k-points, spin-polarised, light settings) on 4 vCPUs (AMD EPYC), summing to 2.5 min.", "Our DFT code, r²SCAN single point, 2 runs (8 atoms, 192 k-points, spin-polarised, light settings): 13 to 17 s each on 16 vCPUs (AMD EPYC).", "Our DFT code, r²SCAN relaxation (4 atoms, 420 k-points, 4 steps): 15 s on 4 vCPUs (AMD EPYC).", "Our DFT code, r²SCAN relaxation (4 atoms, 2,160 k-points, 5 steps): 19 s on 16 vCPUs (AMD EPYC).", "Our DFT code, r²SCAN single point with band energies (4 atoms, 480 k-points, bands at 358 k-points): 20 s on 4 vCPUs (AMD EPYC).", "Our DFT code, r²SCAN single point with density of states (4 atoms, 1,755 k-points): 27 s on 4 vCPUs (AMD EPYC).", "Our DFT code, r²SCAN+SOC single point with density of states (4 atoms, 1,755 k-points): 31 s on 16 vCPUs (AMD EPYC).", "Together these used 36 vCPU-minutes."]}}